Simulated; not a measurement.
{"formula": "Y2TiPt3Si4", "space_group": "P-4m2", "property": "relaxed structure and formation energy", "method": {"name": "r²SCAN", "program": "dft", "known_error": "On alloys and other crystals with few anions or none in our tests, it missed measured formation enthalpies by 0.05 eV per atom and volumes by 1.5% on average. Its competing phases and elements may have used any of our builds. Put on one zero, their energies agreed within 0.13 meV per atom in nine of ten, but about one magnetic run in fifty ended in another state."}, "notes": ["A learned potential took the relaxation's first steps, and DFT finished it. No distortion of lower symmetry was looked for, except any that an order of spins or orbitals brings, so the crystal may be unstable against one.", "The values with spin–orbit coupling rest on a further run, with no atom moved. All the others leave it out.", "The hull is built from a list of measured and predicted phases of these elements, in the same method. Most of those were relaxed by a learned potential and then loosely by DFT, which in a few left the potential's cell as it was.", "In our tests the cohesive energies of 22 transition metals missed by 0.4 eV per atom on average, and a compound carries its elements' errors in proportion.", "The states at the Fermi level are averaged over about 0.1 eV.", "A label such as Pt1 counts that element's sites, in the structure's order.", "The formation energy is relative to hcp Y (ferromagnetic in r²SCAN, unlike the real metal; the moments lower that metal by about 40 meV per Y atom), ω-Ti (lower in r²SCAN than its usual form), fcc Pt and diamond Si.", "Our list of phases has no other structure of this formula, so none was compared."], "structure": {"cell": {"a": 4.099, "c": 10.387}, "sites": [["Y", "2g", 0, 0.5, 0.2557], ["Ti", "1a", 0, 0, 0], ["Pt", "1b", 0.5, 0.5, 0], ["Pt", "2g", 0, 0.5, 0.6228], ["Si", "1c", 0.5, 0.5, 0.5], ["Si", "1d", 0, 0, 0.5], ["Si", "2g", 0, 0.5, 0.8557]], "relaxed_in": "r²SCAN", "before_relaxation": {"source": "a calculated one from the Alexandria database", "space_group": "P-4m2", "cell": {"a": 4.119, "c": 10.421}, "sites": [["Y", "2g", 0, 0.5, 0.2545], ["Ti", "1a", 0, 0, 0], ["Pt", "1b", 0.5, 0.5, 0], ["Pt", "2g", 0, 0.5, 0.6232], ["Si", "1c", 0.5, 0.5, 0.5], ["Si", "1d", 0, 0, 0.5], ["Si", "2g", 0, 0.5, 0.8563]]}}, "values": {"formation_energy_eV_per_atom": -1.104, "energy_above_hull_meV_per_atom": 29, "cohesive_energy_eV_per_atom": 5.97, "band_gap_eV": 0.0, "states_at_fermi_level_per_eV_per_atom": 0.32, "unenhanced_sommerfeld_coefficient_mJ_per_K2_per_mol_of_atoms": 0.74, "density_g_per_cm3": 8.79, "volume_Å3_per_atom": 17.45, "magnetic_order": "none", "formation_energy_with_spin_orbit_eV_per_atom": -1.101, "band_gap_with_spin_orbit_eV": 0.0, "states_at_fermi_level_with_spin_orbit_per_eV_per_atom": 0.34, "dimensions_of_bonding": 3, "is_polar": false, "nearest_neighbours_Å": {"Pt–Si": 2.41, "Ti–Si": 2.54, "Y–Si": 3.12}, "neighbours": {"Y": "8 Si (4 at 3.12 and 4 at 3.26 Å), 6 Pt (4 at 3.16 and 2 at 3.35 Å) and 2 Ti at 3.35 Å", "Ti": "4 Si at 2.54 Å, 4 Pt at 2.90 Å and 4 Y at 3.35 Å", "Pt1": "4 Si at 2.54 Å, 4 Ti at 2.90 Å and 4 Y at 3.35 Å", "Pt2": "5 Si (4 at 2.41 and 1 at 2.42 Å) and 4 Y at 3.16 Å", "Si1 and Si2": "4 Pt at 2.41 Å, 4 Si at 2.90 Å and 4 Y at 3.26 Å", "Si3": "3 Pt (1 at 2.42 and 2 at 2.54 Å), 2 Ti at 2.54 Å and 4 Y at 3.12 Å"}, "shortest_distances_of_other_pairs_Å": {"Pt–Pt": 3.86}, "lowest_mixture_of_other_formulas": [{"formula": "TiPtSi", "space_group": "Pnma", "share_of_atoms": 0.3, "formation_energy_eV_per_atom": -1.069, "structure_is_from": "the Materials Project"}, {"formula": "Y2PtSi3", "space_group": "P6/mmm", "share_of_atoms": 0.3, "formation_energy_eV_per_atom": -1.089, "structure_is_by_analogy": true}, {"formula": "YPt2Si2", "space_group": "P4/nmm", "share_of_atoms": 0.25, "formation_energy_eV_per_atom": -1.167, "structure_is_from": "the Materials Project"}, {"formula": "YPtSi", "space_group": "Pmmn", "share_of_atoms": 0.15, "formation_energy_eV_per_atom": -1.292, "structure_is_by_analogy": true}], "energy_above_that_mixture_meV_per_atom": 29}, "notes_on_the_results": {"notes": ["No lower state came from starting with parallel or opposed spins."]}, "run_times": {"relaxation_and_ground_state": ["The learned potential PET-MAD, first guess at the structure, which DFT may not use (10 atoms): 13 s on 4 vCPUs (AMD EPYC).", "r²SCAN single point, 9 runs: from 9 s (10 atoms, 196 k-points, light settings) to 50 s (20 atoms, 98 k-points, spin-polarised, light settings) on 4 vCPUs, summing to 2.9 min.", "r²SCAN single point, 2 runs (20 atoms, spin-polarised, light settings): 17 s (100 k-points) and 22 s (128 k-points) on 16 vCPUs (AMD EPYC).", "r²SCAN relaxation (10 atoms, 256 k-points, 5 steps): 11 s on 16 vCPUs (AMD EPYC).", "r²SCAN single point with band energies (10 atoms, 256 k-points, bands at 126 k-points): 11 s on 16 vCPUs (AMD EPYC).", "r²SCAN single point with density of states (10 atoms, 147 k-points, 1,176-point k-mesh for the density of states): 15 s on 4 vCPUs (AMD EPYC).", "r²SCAN+SOC single point with density of states (10 atoms, 147 k-points, 1,176-point k-mesh for the density of states): 26 s on 16 vCPUs (AMD EPYC).", "Together these used 37 vCPU-minutes."]}}